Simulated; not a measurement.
{"formula": "AuGe2S2", "space_group": "C2/m", "property": "one free layer's structure and bands, and the energy to peel it off the crystal", "method": {"name": "r²SCAN+rVV10", "program": "dft", "known_error": "In our tests its exfoliation energies lay within the wide scatter of measurements for three crystals and 35% under the one measurement for a fourth, and of gapless layers only graphene has been compared, whose work function it put 0.3 eV too low."}, "notes": ["The layer's values leave out spin–orbit coupling.", "The shortest contact between the crystal's layers is S–S.", "The layer was relaxed with about 14 Å of vacuum between its images, keeping its symmetry, and wasn't tested for distortions or unstable vibrations. Its cell is converged to about 0.3% by its stress, with any steps made between relaxations in fixed cells.", "The space group and the ground state are the bulk crystal's, as are the sizes of the errors in the later notes, though their warnings about the method hold for the layer too."], "structure": {"free_layer": {"layer_group_in_its_standard_setting": "p2_1/m11", "cell": {"a": 3.389, "b": 5.929, "gamma": 90.0}, "columns": ["element", "x", "y", "height_Å"], "atoms": [["Au", 0.25, 0.823, -0.546], ["Au", 0.75, 0.1769, 0.546], ["Ge", 0.25, 0.0003, -2.809], ["Ge", 0.75, 0.4716, -1.307], ["Ge", 0.25, 0.5284, 1.307], ["Ge", 0.75, 0.9997, 2.809], ["S", 0.75, 0.9272, -4.206], ["S", 0.25, 0.3988, -2.9], ["S", 0.75, 0.6012, 2.9], ["S", 0.25, 0.0728, 4.206]], "relaxed_in": "r²SCAN+rVV10"}, "bulk_crystal": {"cell": {"a": 21.173, "b": 3.397, "c": 5.98, "beta": 102.07}, "sites": [["Au", "4i", 0.2251, 0, 0.3044], ["Ge", "4i", 0.1172, 0, 0.4096], ["Ge", "4i", 0.3133, 0, 0.0701], ["S", "4i", 0.1097, 0, 0.7981], ["S", "4i", 0.4491, 0, 0.7237]], "relaxed_in": "r²SCAN+rVV10", "starting_structure": "a calculated one from the Alexandria database"}}, "values": {"exfoliation_energy_meV_per_Å2": 17.4, "exfoliation_energy_meV_per_atom": 35, "layer_band_gap_eV": 0.0, "layer_states_at_fermi_level_per_eV_per_atom": 0.29, "layer_work_function_eV": 5.84, "layer_magnetic_order": "none", "layer_thickness_between_outermost_nuclei_Å": 8.41, "layer_strain_when_freed_percent": {"least": -0.9, "greatest": -0.2}, "layer_spacing_in_the_crystal_Å": 10.35, "shortest_contact_between_layers_Å": 3.55}, "ground_state": {"method": "r²SCAN+rVV10", "program": "dft", "energy_above_hull_meV_per_atom": 54, "magnetic_order": "none"}, "run_times": {"this_property": ["r²SCAN+rVV10 single point, 10 runs (10 atoms): from 11 s (160 k-points, cell with vacuum) to 52 s (1,120 k-points) on 16 vCPUs (AMD EPYC), summing to 5.6 min.", "r²SCAN+rVV10 relaxation in a fixed cell, 4 runs (10 atoms, 160 k-points, cell with vacuum): from 20 s (5 steps) to 28 s (6 steps) on 16 vCPUs (AMD EPYC), summing to 96 s.", "r²SCAN+rVV10 single point with band energies (10 atoms, 160 k-points, bands at 168 k-points, cell with vacuum): 23 s on 16 vCPUs (AMD EPYC).", "Together these used 2.0 vCPU-hours."]}}